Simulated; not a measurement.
{"series": "Core levels after adsorption of RuO4 on the Cl-ended (100) faces of Si and Ge", "what_changes": "the share of Ge", "about": "These values are gathered from the members' own records, and the series may have further members that aren't given here. A pair of members is compared in the methods that have both. The methods disagree on it if two put it in opposite orders, each by more than any stated margin, and it's otherwise too close to tell if one is within that margin. Signs are counted likewise. A percentage is null where the mean size is within the margin. Agreement between methods doesn't show that they're right.", "quantities": [{"quantity": "Ru 3d5/2 binding energy from the clean face's vacuum level, in eV", "methods_and_checks": ["Plane-wave PAW DFT in VASP 6.6.1, as the difference of total energies with and without a core hole, corrected on a surface for the hole's periodic images. Each functional takes the same structure, which r²SCAN+rVV10 in our DFT code relaxed, mostly from a learned potential's proposal. Each element's binding energies are tied to one measured line, so the functionals' agreement on their size shows little, and it's their changes between members that test them. The runs have a frozen core, and on our test molecules r²SCAN's 2p shifts of Al, Si, P and S were on average 6 to 7% larger than all-electron PySCF's, by up to 0.6 eV, and some metals' were off by as large a share or more. A small shift whose initial- and final-state parts nearly cancel can be off by a larger one. A member with unlike atoms of an element gives the sort that its note names. Unless the quantity names an element, that atom can be of another element from one member to the next, as the one that binds comes first. Outside metals each face has its own zero, its vacuum level, so a change of binding energy between faces includes that of their potentials, and spectra wouldn't show it as it stands. Members can differ in their site and coverage, and their own records have the known errors."], "members": [{"member": "Si(100)-(2×1), with one Cl on each dimer atom", "note": "3d5/2 of Ru in RuO4, bonded to 4 O; its own record has a doubt; its sort is unchecked against measurements. Its energy was slow to settle, probably as electrons drifted into a level that the hole pulls down, so every functional's value may include some or all of that transfer. Its values, but for PBEsol's, are from a second start, which stops sooner, with less transfer of electrons, and where a transfer is real the first may be the better.", "HSE06": 290.95, "PBEsol": 289.65}, {"member": "Si₀.₅Ge₀.₅(100)-(2×1), with one Cl on each dimer atom", "note": "3d5/2 of Ru in RuO4, bonded to 4 O; its own record has a doubt; its sort is unchecked against measurements. Its energy was slow to settle, probably as electrons drifted into a level that the hole pulls down, so every functional's value may include some or all of that transfer.", "r²SCAN": 289.79, "HSE06": 290.31, "PBEsol": 289.1}]}, {"quantity": "shift from free RuO4's Ru bonded to 4 O, in eV", "methods_and_checks": ["Plane-wave PAW DFT in VASP 6.6.1, as the difference of total energies with and without a core hole, corrected on a surface for the hole's periodic images. Each functional takes the same structure, which r²SCAN+rVV10 in our DFT code relaxed, mostly from a learned potential's proposal. Each element's binding energies are tied to one measured line, so the functionals' agreement on their size shows little, and it's their changes between members that test them. The runs have a frozen core, and on our test molecules r²SCAN's 2p shifts of Al, Si, P and S were on average 6 to 7% larger than all-electron PySCF's, by up to 0.6 eV, and some metals' were off by as large a share or more. A small shift whose initial- and final-state parts nearly cancel can be off by a larger one. A member with unlike atoms of an element gives the sort that its note names. Unless the quantity names an element, that atom can be of another element from one member to the next, as the one that binds comes first. Outside metals each face has its own zero, its vacuum level, so a change of binding energy between faces includes that of their potentials, and spectra wouldn't show it as it stands. Members can differ in their site and coverage, and their own records have the known errors."], "members": [{"member": "Si(100)-(2×1), with one Cl on each dimer atom", "note": "3d5/2 of Ru in RuO4, bonded to 4 O; counted from free RuO4's Ru bonded to 4 O; its own record has a doubt; its sort is unchecked against measurements. Its energy was slow to settle, probably as electrons drifted into a level that the hole pulls down, so every functional's value may include some or all of that transfer. Its values, but for PBEsol's, are from a second start, which stops sooner, with less transfer of electrons, and where a transfer is real the first may be the better.", "HSE06": -5.27, "PBEsol": -5.19}, {"member": "Si₀.₅Ge₀.₅(100)-(2×1), with one Cl on each dimer atom", "note": "3d5/2 of Ru in RuO4, bonded to 4 O; counted from free RuO4's Ru bonded to 4 O; its own record has a doubt; its sort is unchecked against measurements. Its energy was slow to settle, probably as electrons drifted into a level that the hole pulls down, so every functional's value may include some or all of that transfer.", "r²SCAN": -5.86, "HSE06": -5.9, "PBEsol": -5.75}]}, {"quantity": "O 1s binding energy from the clean face's vacuum level, in eV", "methods_and_checks": ["Plane-wave PAW DFT in VASP 6.6.1, as the difference of total energies with and without a core hole, corrected on a surface for the hole's periodic images. Each functional takes the same structure, which r²SCAN+rVV10 in our DFT code relaxed, mostly from a learned potential's proposal. Each element's binding energies are tied to one measured line, so the functionals' agreement on their size shows little, and it's their changes between members that test them. The runs have a frozen core, and on our test molecules r²SCAN's 2p shifts of Al, Si, P and S were on average 6 to 7% larger than all-electron PySCF's, by up to 0.6 eV, and some metals' were off by as large a share or more. A small shift whose initial- and final-state parts nearly cancel can be off by a larger one. A member with unlike atoms of an element gives the sort that its note names. Unless the quantity names an element, that atom can be of another element from one member to the next, as the one that binds comes first. Outside metals each face has its own zero, its vacuum level, so a change of binding energy between faces includes that of their potentials, and spectra wouldn't show it as it stands. Members can differ in their site and coverage, and their own records have the known errors."], "members": [{"member": "Si(100)-(2×1), with one Cl on each dimer atom", "note": "1s of O in RuO4, bonded to Ru, and to Si of the surface; its own record has a doubt; its sort is unchecked against measurements. Its energy was slow to settle, probably as electrons drifted into a level that the hole pulls down, so every functional's value may include some or all of that transfer.", "r²SCAN": 536.39, "HSE06": 536.43, "PBEsol": 536.51}, {"member": "Si₀.₅Ge₀.₅(100)-(2×1), with one Cl on each dimer atom", "note": "1s of O in RuO4, bonded to Ru, and to Si of the surface; its own record has a doubt; its sort is unchecked against measurements. Its energy was slow to settle, probably as electrons drifted into a level that the hole pulls down, so every functional's value may include some or all of that transfer.", "r²SCAN": 536.58, "HSE06": 536.6, "PBEsol": 536.68}], "agreement": {"margin": 0.1, "all methods": {"on_each_member's_sign": {"agree": 2, "disagree": 0}, "on_each_pair's_order": {"agree": 1, "disagree": 0}}, "HSE06 against r²SCAN": {"on_each_member's_sign": {"agree": 2, "disagree": 0}, "on_each_pair's_order": {"agree": 1, "disagree": 0}, "mean_difference": 0.03, "mean_absolute_difference_as_percent_of_the_mean_size": 0.0, "mean_absolute_difference_in_changes_between_members_as_percent_of_their_mean_size": 10.5}, "PBEsol against r²SCAN": {"on_each_member's_sign": {"agree": 2, "disagree": 0}, "on_each_pair's_order": {"agree": 1, "disagree": 0}, "mean_difference": 0.11, "mean_absolute_difference_as_percent_of_the_mean_size": 0.0, "mean_absolute_difference_in_changes_between_members_as_percent_of_their_mean_size": 10.5}}}, {"quantity": "shift from free RuO4's O bonded to Ru, in eV", "methods_and_checks": ["Plane-wave PAW DFT in VASP 6.6.1, as the difference of total energies with and without a core hole, corrected on a surface for the hole's periodic images. Each functional takes the same structure, which r²SCAN+rVV10 in our DFT code relaxed, mostly from a learned potential's proposal. Each element's binding energies are tied to one measured line, so the functionals' agreement on their size shows little, and it's their changes between members that test them. The runs have a frozen core, and on our test molecules r²SCAN's 2p shifts of Al, Si, P and S were on average 6 to 7% larger than all-electron PySCF's, by up to 0.6 eV, and some metals' were off by as large a share or more. A small shift whose initial- and final-state parts nearly cancel can be off by a larger one. A member with unlike atoms of an element gives the sort that its note names. Unless the quantity names an element, that atom can be of another element from one member to the next, as the one that binds comes first. Outside metals each face has its own zero, its vacuum level, so a change of binding energy between faces includes that of their potentials, and spectra wouldn't show it as it stands. Members can differ in their site and coverage, and their own records have the known errors."], "members": [{"member": "Si(100)-(2×1), with one Cl on each dimer atom", "note": "1s of O in RuO4, bonded to Ru, and to Si of the surface; counted from free RuO4's O bonded to Ru; its own record has a doubt; its sort is unchecked against measurements. Its energy was slow to settle, probably as electrons drifted into a level that the hole pulls down, so every functional's value may include some or all of that transfer.", "r²SCAN": -2.93, "HSE06": -2.95, "PBEsol": -2.91}, {"member": "Si₀.₅Ge₀.₅(100)-(2×1), with one Cl on each dimer atom", "note": "1s of O in RuO4, bonded to Ru, and to Si of the surface; counted from free RuO4's O bonded to Ru; its own record has a doubt; its sort is unchecked against measurements. Its energy was slow to settle, probably as electrons drifted into a level that the hole pulls down, so every functional's value may include some or all of that transfer.", "r²SCAN": -2.74, "HSE06": -2.77, "PBEsol": -2.73}], "agreement": {"margin": 0.1, "all methods": {"on_each_member's_sign": {"agree": 2, "disagree": 0}, "on_each_pair's_order": {"agree": 1, "disagree": 0}}, "HSE06 against r²SCAN": {"on_each_member's_sign": {"agree": 2, "disagree": 0}, "on_each_pair's_order": {"agree": 1, "disagree": 0}, "mean_difference": -0.025, "mean_absolute_difference_as_percent_of_the_mean_size": 0.9, "mean_absolute_difference_in_changes_between_members_as_percent_of_their_mean_size": 5.3}, "PBEsol against r²SCAN": {"on_each_member's_sign": {"agree": 2, "disagree": 0}, "on_each_pair's_order": {"agree": 1, "disagree": 0}, "mean_difference": 0.015, "mean_absolute_difference_as_percent_of_the_mean_size": 0.5, "mean_absolute_difference_in_changes_between_members_as_percent_of_their_mean_size": 5.3}}}, {"quantity": "shift from the substrate's own line, of a surface atom that the species has changed, in eV", "methods_and_checks": ["Plane-wave PAW DFT in VASP 6.6.1, as the difference of total energies with and without a core hole, corrected on a surface for the hole's periodic images. Each functional takes the same structure, which r²SCAN+rVV10 in our DFT code relaxed, mostly from a learned potential's proposal. Each element's binding energies are tied to one measured line, so the functionals' agreement on their size shows little, and it's their changes between members that test them. The runs have a frozen core, and on our test molecules r²SCAN's 2p shifts of Al, Si, P and S were on average 6 to 7% larger than all-electron PySCF's, by up to 0.6 eV, and some metals' were off by as large a share or more. A small shift whose initial- and final-state parts nearly cancel can be off by a larger one. A member with unlike atoms of an element gives the sort that its note names. Unless the quantity names an element, that atom can be of another element from one member to the next, as the one that binds comes first. Outside metals each face has its own zero, its vacuum level, so a change of binding energy between faces includes that of their potentials, and spectra wouldn't show it as it stands. Members can differ in their site and coverage, and their own records have the known errors."], "members": [{"member": "Si(100)-(2×1), with one Cl on each dimer atom", "note": "2p3/2 of surface Si bonded to 2 Si, and to 2 O of the species; its sort is unchecked against measurements", "r²SCAN": 1.39, "HSE06": 1.41, "PBEsol": 1.22}, {"member": "Si₀.₅Ge₀.₅(100)-(2×1), with one Cl on each dimer atom", "note": "2p3/2 of surface Si bonded to 2 Ge, and to 2 O of the species; its sort is unchecked against measurements", "r²SCAN": 1.24, "HSE06": 1.26, "PBEsol": 1.08}], "agreement": {"margin": 0.1, "all methods": {"on_each_member's_sign": {"agree": 2, "disagree": 0}, "on_each_pair's_order": {"agree": 1, "disagree": 0}}, "HSE06 against r²SCAN": {"on_each_member's_sign": {"agree": 2, "disagree": 0}, "on_each_pair's_order": {"agree": 1, "disagree": 0}, "mean_difference": 0.02, "mean_absolute_difference_as_percent_of_the_mean_size": 1.5, "mean_absolute_difference_in_changes_between_members_as_percent_of_their_mean_size": 0.0}, "PBEsol against r²SCAN": {"on_each_member's_sign": {"agree": 2, "disagree": 0}, "on_each_pair's_order": {"agree": 1, "disagree": 0}, "mean_difference": -0.165, "mean_absolute_difference_as_percent_of_the_mean_size": 12.5, "mean_absolute_difference_in_changes_between_members_as_percent_of_their_mean_size": 6.7}}}]}